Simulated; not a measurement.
{"formula": "La3InO6", "space_group": "Cmc2_1", "property": "orbital make-up of the electronic states", "method": {"name": "r²SCAN, with Löwdin's projections of the states", "program": "our DFT code", "known_error": "In our tests on 61 crystals, our DFT code and VASP agreed within 0.05 eV on a centre and 1 point on a share nine times in ten, but another choice of orbitals often changes a share by 10 to 60% of itself, and typically moves a centre by 0.1 eV, or by 0.3 for an early metal's d and 0.7 for a metal's p."}, "notes": ["Our DFT code projects the states on free atoms' orbitals, made orthogonal by Löwdin's method, and our own script averages over energy, so counts and shares are approximate.", "A shell's centre is the mean energy of the middle 80% of its filled states, over all its element's atoms, and its marks are the means around their 10% and 90% points. Its count includes its share of the bonds, so a formally empty shell has one too.", "What a shell has below the lowest energy that is counted, as in the 2s bands of N, O and F, is left out, so its count can be short.", "Energies are from the valence-band top, and states are counted down to −12 eV, or −17 for In 5s. A shell may have gaps between its marks, so its centre is a mean and needn't be a level. Weight in a distant band can pull a mark far out, and the centre too.", "The shares of the highest filled and the lowest empty state are means over any states that are degenerate with them. Those within 0.3 eV can differ, since a flatter band nearby can outweigh that state.", "The d shell of La is wide enough to take in part of the neighbours' states, so its weight in the filled states can be too high.", "The f shell of La is empty in the free atom, so its count is mixed in from other states, and its weight in the filled states depends much on the projection.", "r²SCAN puts the empty f levels of La too low, so their share of the lowest empty states can be too high.", "These states are calculated without spin–orbit coupling, which would split In 5p.", "The remaining notes are on the crystal's structure and ground state.", "The gap in r²SCAN is typically 20 to 30% too narrow, by our tests."], "caution": "Some of these results are doubtful; see the notes after them.", "values": {"filled_shells": {"La 5d": {"electrons_per_atom": 1.1, "centre_eV": -1.74, "lower_mark_eV": -3.0, "upper_mark_eV": -0.7}, "La 4f": {"electrons_per_atom": 0.2, "centre_eV": -0.89, "lower_mark_eV": -2.2, "upper_mark_eV": -0.2}, "In 5s": {"electrons_per_atom": 0.6, "centre_eV": -4.26, "lower_mark_eV": -5.5, "upper_mark_eV": -3.3}, "In 5p": {"electrons_per_atom": 0.7, "centre_eV": -2.22, "lower_mark_eV": -2.9, "upper_mark_eV": -1.1}, "O 2p": {"electrons_per_atom": 4.8, "centre_eV": -1.24, "lower_mark_eV": -2.7, "upper_mark_eV": -0.3}}, "shares_within_0.3_eV_of_the_valence_band_top_percent": {"O 2p": 90, "La 4f": 3, "La 5d": 2, "the rest": 5}, "shares_within_0.3_eV_of_the_conduction_band_bottom_percent": {"In 5s": 22, "O 2p": 21, "La 4f": 4, "La 5d": 4, "In 5p": 3, "the rest": 46}, "shares_of_the_highest_filled_state_percent": {"O 2p": 92, "La 4f": 3, "La 5d": 1, "the rest": 4}, "shares_of_the_lowest_empty_state_percent": {"In 5s": 20, "O 2p": 19, "La 4f": 4, "La 5d": 3, "In 5p": 2, "the rest": 52}}, "structure": {"cell": {"a": 9.466, "b": 11.902, "c": 5.842}, "sites": [["La", "4a", 0, 0.1034, 0], ["La", "8b", 0.1958, 0.3934, 0.0432], ["In", "4a", 0, 0.314, 0.5678], ["O", "4a", 0, 0.2823, 0.2256], ["O", "4a", 0, 0.4681, 0.734], ["O", "8b", 0.1594, 0.0135, 0.2732], ["O", "8b", 0.1595, 0.2365, 0.7569]], "relaxed_in": "r²SCAN", "starting_structure": "a calculated one from the Alexandria database"}, "ground_state": {"method": "r²SCAN", "program": "our DFT code", "energy_above_hull_meV_per_atom": 29, "magnetic_order": "none"}, "notes_on_the_results": {"notes": ["The rest of the states lies in shells that aren't named, such as most elements' outer s, or in no orbital, as between the atoms. At the conduction-band bottom it is so large that the named shells are a poor description. Most metals' empty p shells aren't projected on, so their neighbours' counts and shares take in part of that weight."]}, "run_times": {"this_property": ["Our DFT code, r²SCAN single point with density of states (20 atoms, 80 k-points, 640-point k-mesh for the density of states): 69 s on 16 vCPUs (AMD EPYC)."]}}